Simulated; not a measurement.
{"formula": "Ca6Al2O", "space_group": "C2/m", "property": "relaxed structure and formation energy", "method": {"name": "r²SCAN", "program": "dft", "known_error": "On alloys and other crystals with few anions or none in our tests, it missed measured formation enthalpies by 0.05 eV per atom and volumes by 1.5% on average. Its competing phases and elements may have used any of our builds. Put on one zero, their energies agreed within 0.13 meV per atom in nine of ten, but about one magnetic run in fifty ended in another state."}, "notes": ["A learned potential took the relaxation's first steps, and DFT finished it. No distortion of lower symmetry was looked for, except any that an order of spins or orbitals brings, so the crystal may be unstable against one.", "A label such as Ca1 counts that element's sites, in the structure's order.", "The formation energy is relative to fcc Ca, fcc Al and O₂ molecules.", "Our list of phases has no other structure of this formula, so none was compared."], "caution": "Some of these results are doubtful; see the notes after them.", "values": {"formation_energy_eV_per_atom": -0.813, "energy_above_hull_meV_per_atom": 51, "cohesive_energy_eV_per_atom": 3.32, "band_gap_eV": 0.0, "states_at_fermi_level_per_eV_per_atom": 0.12, "unenhanced_sommerfeld_coefficient_mJ_per_K2_per_mol_of_atoms": 0.28, "density_g_per_cm3": 2.14, "volume_Å3_per_atom": 26.76, "magnetic_order": "antiferromagnetic", "kind_of_order_is_decided_in_this_method": true, "net_moment_μB_per_formula_unit": 0.0, "dimensions_of_bonding": 3, "is_polar": false, "nearest_neighbours_Å": {"Ca–O": 2.33, "Ca–Al": 3.22}, "neighbours": {"Ca1": "1 O at 2.33 Å, 3 Al (1 at 3.22 and 2 at 3.59 Å) and 8 Ca at 3.36 to 3.62 Å", "Ca2": "1 O at 2.43 Å, 4 Al (1 at 3.28, 1 at 3.30 and 2 at 3.62 Å) and 6 Ca at 3.36 to 3.62 Å", "Al": "11 Ca at 3.22 to 3.62 Å", "O": "6 Ca (2 at 2.33 and 4 at 2.43 Å) [OCa₆ octahedron]"}, "lowest_mixture_of_other_formulas": [{"formula": "Ca8Al3", "space_group": "P-1", "share_of_atoms": 0.742, "formation_energy_eV_per_atom": -0.185, "structure_is_from": "the Materials Project"}, {"formula": "CaO", "space_group": "Fm-3m", "share_of_atoms": 0.222, "formation_energy_eV_per_atom": -3.219, "structure_is_from": "the Materials Project"}, {"formula": "Ca4Al5", "space_group": "P6_3/mmc", "share_of_atoms": 0.036, "formation_energy_eV_per_atom": -0.315, "structure_is_by_analogy": true}], "energy_above_that_mixture_meV_per_atom": 51}, "structure": {"cell": {"a": 11.806, "b": 7.141, "c": 7.235, "beta": 127.85}, "sites": [["Ca", "4i", 0.2469, 0, 0.2984], ["Ca", "8j", 0.029, 0.2384, 0.793], ["Al", "4i", 0.2489, 0, 0.7449], ["O", "2a", 0, 0, 0]], "relaxed_in": "r²SCAN", "before_relaxation": {"source": "a calculated one from the Alexandria database", "space_group": "C2/m", "cell": {"a": 11.968, "b": 7.075, "c": 7.131, "beta": 126.52}, "sites": [["Ca", "4i", 0.2447, 0, 0.2904], ["Ca", "8j", 0.0249, 0.2416, 0.7845], ["Al", "4i", 0.2499, 0, 0.7479], ["O", "2a", 0, 0, 0]]}}, "notes_on_the_results": {"notes": ["The hull is built from a list of measured and predicted phases of these elements, in the same method. Most of those were relaxed by a learned potential and then loosely by DFT, which in a few left the potential's cell as it was. Unlike the crystal, the competing phases and elements weren't searched for opposed orders of spins that no one atom holds, which could lower some of them.", "The states at the Fermi level are averaged over about 0.1 eV. Its bands overlap so little that this average may be what gives it most of them, so they and the Sommerfeld coefficient are only rough.", "The relaxed crystal is itself among the listed phases, one from Alexandria.", "Each spin is spread over several atoms or lies between them. The spin density's absolute value adds up to 1.40 μB per formula unit, and the moments within atomic spheres, without their signs, to 0.28. The state that counts as parallel spins has a net moment of 1.02 μB per formula unit. DFT often gives a metal weak moments that the real one lacks, so this one's may not be real.", "Any gap is under 0.05 eV, as the valence and conduction bands touch or nearly do. They are at most 0.02 eV apart."]}, "run_times": {"relaxation_and_ground_state": ["The learned potential PET-MAD, first guess at the structure, which DFT may not use (9 atoms): 16 s on 4 vCPUs (Intel Xeon).", "r²SCAN single point, 19 runs: from 8 s (9 atoms, 5×5×5 k-mesh, light settings) to 5.5 min (18 atoms, 196 k-points, spin-polarised) on 4 vCPUs, summing to 23 min.", "r²SCAN single point, 6 runs: from 7 s (9 atoms, 7×7×7 k-mesh) to 3.8 min (18 atoms, 210 k-points, spin-polarised) on 16 vCPUs, summing to 12 min.", "r²SCAN relaxation, 5 runs: from 10 s (9 atoms, 160 k-points, 5 steps) to 69 s (18 atoms, 196 k-points, spin-polarised, 5 steps) on 16 vCPUs, summing to 3.3 min.", "r²SCAN single point with band energies, 2 runs (18 atoms, 196 k-points, spin-polarised): 45 s (bands at 76 k-points) and 90 s (bands at 170 k-points) on 16 vCPUs (Intel Xeon).", "r²SCAN single point with band energies (18 atoms, 196 k-points, bands at 11 k-points, spin-polarised): 3.8 min on 4 vCPUs (Intel Xeon).", "Together these used 6.5 vCPU-hours."]}}